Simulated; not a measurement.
{"formula": "La3Ru2Cu4", "space_group": "C2/m", "property": "plasma frequency and Fermi velocity", "method": {"name": "r²SCAN", "program": "The DFT code and BoltzTraP2 26.3.1", "known_error": "In our tests on 28 metals, its plasma frequencies missed the measured ones by 13% in the median and were mostly too high, most of all in the magnets Fe and FeSn, at 1.7 and 2.6 times the measured."}, "notes": ["BoltzTraP2 interpolated the bands from 2684 irreducible k-points. The sums over the Fermi surface are at 300 K, without spin–orbit coupling. The plasma frequency is Drude's, unscreened. All electrons are taken to have one mean free path λ, which isn't calculated. Correlations that make electrons heavier are left out."], "values": {"plasma_frequency_eV": 2.84, "rms_fermi_velocity_1e5_m_per_s": 3.42, "resistivity_times_mean_free_path_1e-16_ohm_m2": 22.1, "lowest_plasma_frequency_eV": 2.16, "highest_plasma_frequency_eV": 3.52, "resistivity_times_mean_free_path_along_best_axis_1e-16_ohm_m2": 15.1, "resistivity_times_mean_free_path_along_worst_axis_1e-16_ohm_m2": 37.2}, "structure": {"cell": {"a": 10.988, "b": 4.222, "c": 8.301, "beta": 103.99}, "sites": [["La", "2a", 0, 0, 0], ["La", "4i", 0.3249, 0, 0.3468], ["Ru", "4i", 0.3906, 0, 0.7265], ["Cu", "4i", 0.0461, 0, 0.3824], ["Cu", "4i", 0.2762, 0, 0.9463]], "relaxed_in": "r²SCAN", "starting_structure": "a calculated one from the Alexandria database"}, "ground_state": {"method": "r²SCAN", "program": "dft", "energy_above_hull_meV_per_atom": 72, "magnetic_order": "none"}, "notes_on_the_results": {"notes": ["The plasma frequency is 3.52 eV along [10−1], 2.67 along b and 2.16 at 15° from [101], with a root mean square of 2.84. On their own k-mesh, these sums have 0.55 states per eV and atom at the Fermi level.", "The resistivity times λ is 15.1 × 10⁻¹⁶ Ω m² at 2° from [10−1], 23.3 along b and 37.2 at 14° from [101], with a harmonic mean of 22.1."]}, "run_times": {"this_property": ["r²SCAN single point with band energies, 9 runs (9 atoms, 240 k-points): from 13 s (bands at 128 k-points) to 34 s (bands at 853 k-points) on 16 vCPUs (AMD EPYC), summing to 3.5 min.", "BoltzTraP2, band interpolation and Boltzmann transport, 4 runs (9 atoms, 6 bands): from 3 s (128 irreducible k-points) to 40 s (2,684 irreducible k-points) on 4 vCPUs (AMD EPYC), summing to 51 s.", "Together these used 60 vCPU-minutes."]}}